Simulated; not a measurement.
{"formula": "Ir2Al5", "space_group": "P6_3/mmc", "property": "surface energy and work function", "of": {"face": "(1 0 -1 1)", "terminations": ["Al, with Al at 0.30 Å and 2 Ir at 0.61 Å beneath it as cut", "Al, with 2 Ir at 0.31 Å beneath it as cut"]}, "method": {"name": "r²SCAN on a slab", "program": "dft", "known_error": "In our r²SCAN tests, work functions were 0.2 eV too low on average and up to 0.7 (37 faces of 16 crystals), and five elements' mean surface energies within 21% of measurement; compounds' are untested."}, "notes": ["The surface stress is rough: in our test on one face of a metal, it went from 0.8 to 1.9 N/m with the mesh and the thickness.", "The cut breaks 22.8 Al–Al (2.66 to 3.15 Å) and 20.4 Ir–Al (2.47 to 2.74 Å) bonds per nm², for the two new faces together.", "The slab's two sides differ, so its energy and stress are their means, and any pair of numbers is in the order of the terminations.", "The slab is bare and stoichiometric. A learned potential (PET-OMat) chose its cut and starting positions, from which r²SCAN relaxed it, with its middle held. A reconstruction may have been missed, and no other thickness was tried.", "The values leave out spin–orbit coupling."], "values": {"mean_surface_energy_J_per_m2": 1.85, "work_function_eV": [4.35, 4.49], "mean_tensile_surface_stress_averaged_over_directions_N_per_m": 1.8, "outer_atoms_move_out_from_slab_middle_A": [{"Al": -0.05}, {"Al": 0.06}]}, "structure": {"cell": {"a": 7.978, "c": 7.836}, "sites": [["Ir", "2c", "1/3", "2/3", 0.25], ["Ir", "6h", 0.8683, 0.7366, 0.25], ["Al", "2a", 0, 0, 0], ["Al", "6h", 0.5252, 0.0504, 0.25], ["Al", "12k", 0.1891, 0.3782, 0.0636]], "relaxed_in": "r²SCAN", "starting_structure": "a guess, made by putting other elements into another crystal's structure, and relaxing or resizing it with learned potentials", "slab": {"atoms": 56, "thickness_A": 10.4, "surface_cell": {"a": 7.98, "b": 11.18, "gamma": 69.1}}}, "ground_state": {"method": "r²SCAN", "program": "dft", "energy_above_hull_meV_per_atom": 0, "magnetic_order": "none"}, "notes_on_the_results": {"notes": ["Another cut of this face gives 1.84 J/m²."]}, "run_times": {"this_property": ["The learned potential PET-OMat, first guess at the structure, which DFT may not use (28 atoms): 13 s on 4 vCPUs (AMD EPYC).", "The learned potential PET-OMat, screening and relaxations of candidate slabs, 4 runs: from 2.1 min (at most 112 atoms, 1 face) to 5.4 min (at most 112 atoms, 9 faces) on 16 vCPUs (AMD EPYC), summing to 13 min.", "r²SCAN relaxation in a fixed cell, 6 runs (cell with vacuum): from 49 s (56 atoms, 25 k-points, 6 steps) to 8.0 min (112 atoms, 12 k-points, 8 steps) on 16 vCPUs, summing to 15 min.", "r²SCAN single point, 11 runs: from 20 s (28 atoms, 441 k-points) to 4.4 min (112 atoms, 20 k-points, cell with vacuum) on 16 vCPUs, summing to 23 min.", "Together these used 14 vCPU-hours.", "These runs were for 6 cuts of its faces together."]}}